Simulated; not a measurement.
{"subject": "Diffusion of one Mn adatom on Cu(110) under 3% of biaxial tension", "series": ["Adatoms on Cu(110) under 3% of biaxial tension, in which the adatom changes", "Mn adatoms on Cu(110), under strain, in which the biaxial strain changes"], "substrate": "The cell has Cu₈₄ and one adatom, in 10.37 × 11.00 Å at 90°, and is 23.1 Å high. It was cut from the fcc crystal (a = 3.561 Å in r²SCAN+rVV10), with close-packed rows along x, and its lowest 36 atoms are held. The clean slab was relaxed in each semilocal method, also from one random shake, which found nothing lower by over 0.02 eV. No other reconstruction was tried, whatever the real face does.", "method": {"r²SCAN+rVV10": "Plane-wave PAW in the DFT code, with a cutoff of 510 eV (the middle of a smooth one), 3 × 3 k-points centred on Γ, Gaussian smearing of 0.15 eV extrapolated to zero, and a dipole correction. Spin is collinear, with a free moment. Each site and saddle is converged to 0.03 eV/Å on DFT's own forces, and each saddle's DFT curvature along its path is negative or nearly zero, unless a doubt says otherwise. Forces had an SCF tolerance of 1e-6 eV an atom, which is looser than the default. Each energy had the default, and the program's search for lower electronic states.", "PBEsol": "Converged in the same way at its own lattice constant (+0.1%), with a cutoff of 420 eV. Its points began at r²SCAN+rVV10's, and it had no search of its own for other sites or paths.", "RPBE": "Converged in the same way at its own lattice constant (+3.2%), with a cutoff of 420 eV. r²SCAN+rVV10's points didn't give its barriers, so it had a search of its own, from those paths.", "search": "The learned potential PET-OMat-S v1.0.0, corrected to this case's 22 r²SCAN+rVV10 points, proposed the structures. From 7 unlike places it found 2 sites and traced 4 paths between sites, and 3 exchanges with one surface atom, of which DFT followed the lowest if it came within about 0.6 eV of the hops. Every energy here is DFT's, but which sites a saddle joins, and the stability of each point in other directions, rest on that corrected potential.", "left_out": "The energies have no zero-point or thermal part, and no spin–orbit coupling. The cell is neutral, and the surface has no defects but those named."}, "known_errors": ["No measurement on a strained, capped, alloyed or partly covered metal was compared. Against 87 measured barriers on flat faces, mostly of metals, r²SCAN+rVV10's median error is 26% (0.08 eV), more often too high than too low, which misses our mark of 20%. Between cases that share an adatom or a substrate and differ by over 0.1 eV, it has the right order in 169 of 186 pairs, with a mean error of 47% of the mean difference. The measurements have errors too, and those of different laboratories sometimes differ severalfold. On the 67 that all three have, the median errors are 25% in r²SCAN+rVV10, 26% in PBEsol and 19% in RPBE.", "Against 26 measured adsorption energies of metal atoms, nearly all on metals, r²SCAN+rVV10's median error is 26% (0.53 eV; always guessing the measured median gives 15%), and it binds too strongly in 21. That misses our mark of 10%.", "A harder search from other starts, begun on another potential, was made for 24 random cases of this sort. It changed none of 31 barriers by over 0.03 eV, and 2 more had a value in only one of the searches. Rearranged structures are only met by chance, and it met one over 0.1 eV below the usual search's lowest in 1 of those cases. In one its lowest site was 1.6 eV (20%) higher.", "In 15 random cases on flat metals, two more layers with a finer k-mesh and more vacuum changed barriers by a mean of 0.01 eV (2% of their mean size) and at most 0.03 eV, and adsorption energies by a mean of 0.04 eV (1% or less of their mean size) and at most 0.14 eV. In 1 case the larger cell gave no barrier. In one more the two cells' lowest sites were unlike structures, 2.8 eV apart.", "In 11 random cases on flat metals, a wider cell changed barriers by a mean of 0.01 eV (3% of their mean size) and at most 0.07 eV, and adsorption energies by a mean of 0.04 eV (1% of their mean size) and at most 0.11 eV. In one more the two cells' lowest sites were unlike structures, 1.1 eV apart."], "meanings": "An adsorption energy is from the clean slab and the free atom, and is negative where the atom binds. A barrier for hopping is the highest saddle on the lowest route that was found from the adatom's lowest site to a copy of it, less that site's energy. A structure counts as rearranged, and not as a site, if an atom of the slab has left its place, or if the adatom lies over 2 Å below where it would touch the slab from above (by covalent radii). In an exchange the adatom takes a surface atom's place, and that atom becomes the adatom. Its barrier also counts from the lowest site.", "doubts": ["Some of these results are doubtful; see the notes after them."], "energies_eV": {"barrier for hopping, in the easiest direction": {"r²SCAN+rVV10": 0.115, "PBEsol": 0.136, "RPBE": 0.117}, "barrier for hopping, in any other direction": {"r²SCAN+rVV10": 1.096, "PBEsol": 1.232, "RPBE": 1.006}, "barrier for exchange with a surface atom": {"r²SCAN+rVV10": 0.263, "PBEsol": 0.243, "RPBE": 0.188}, "adsorption energy": {"r²SCAN+rVV10": -3.191, "PBEsol": -3.471, "RPBE": -2.537}, "adsorption energy in the rearranged structure": {"r²SCAN+rVV10": -3.383}}, "agreement_between_methods": ["The barrier for hopping spans 0.021 eV among these 3 methods, or 17% of their mean size.", "The adsorption energy spans 0.934 eV among these 3 methods, or 30% of their mean size.", "Of the easiest hop and exchange, the easiest hop is lower in r²SCAN+rVV10, PBEsol and RPBE.", "They agree on the sign of each energy that more than one of them gives."], "rates_per_second": {"about": "At 25, 100, 250 and 400 °C, for crossing one copy of that saddle from the site that its barrier counts from, by transition-state theory with no tunnelling or recrossing. Every method takes r²SCAN+rVV10's prefactors, which treat the adatom alone, on a held slab, as a quantum harmonic oscillator. The prefactors haven't been checked against measurements, and an error of 0.1 eV in a barrier changes a rate 49-fold at 25 °C and 5.6-fold at 400 °C.", "hopping, in the easiest direction": {"prefactor": "1.8e12, 1.8e12, 1.8e12, 1.8e12 (from vibrations of 2.2, 4.2 and 5.3 THz at the site, and 5.1 and 5.3 THz across the saddle)", "note": "The barrier is under 3 kT from 250 °C in r²SCAN+rVV10 and RPBE, and from 400 °C in PBEsol. The motion is then no longer by separate hops, and the rate is only a scale.", "r²SCAN+rVV10": "2.0e10, 5.0e10, 1.4e11, 2.5e11", "PBEsol": "8.9e9, 2.6e10, 8.7e10, 1.7e11", "RPBE": "1.9e10, 4.7e10, 1.3e11, 2.4e11", "fastest_over_slowest": "2.3, 1.9, 1.6, 1.4"}, "hopping, in any other direction": {"prefactor": "3.2e12, 3.2e12, 3.2e12, 3.2e12 (from vibrations of 2.2, 4.2 and 5.3 THz at the site, and 3.1 and 4.9 THz across the saddle)", "r²SCAN+rVV10": "9.6e-7, 5.0e-3, 8.8e1, 2.0e4", "PBEsol": "4.8e-9, 7.3e-5, 4.3e0, 1.9e3", "RPBE": "3.2e-5, 8.3e-2, 6.5e2, 9.3e4", "fastest_over_slowest": "6.6e3, 1.1e3, 1.5e2, 49"}, "exchange with a surface atom": {"prefactor": "1.8e12, 1.8e12, 1.8e12, 1.8e12 (assumed to be that for hopping in the easiest direction, so these rates may be tenfold off or more)", "r²SCAN+rVV10": "6.4e7, 5.0e8, 5.2e9, 1.9e10", "PBEsol": "1.4e8, 9.3e8, 8.1e9, 2.7e10", "RPBE": "1.2e9, 5.1e9, 2.7e10, 7.0e10", "fastest_over_slowest": "19, 10, 5.3, 3.6"}}, "routes_in_r²SCAN+rVV10": {"barrier for hopping, in the easiest direction": "The route runs along the close-packed rows. On the corrected potential the route has 1 move, of 2.6 Å, and advances by (-2.6, 0.0) Å.", "barrier for hopping, in any other direction": "The route runs across the close-packed rows. On the corrected potential the route has 3 moves, of 1.4, 2.5 and 1.4 Å, and advances by (0.0, 3.7) Å.", "barrier for exchange with a surface atom": "On the corrected potential the Cu atom that is pushed out ends 4.7 Å from where the adatom was, across the close-packed rows."}, "sites_and_saddles_in_r²SCAN+rVV10": {"lowest site": {"place": "a hollow of the trough", "nearest_neighbours_A": "1 Cu at 2.44, 2 Cu at 2.56, 2 Cu at 2.61", "height_over_the_clean_slab's_outermost_atom_A": 1.26, "most_displaced_atom_of_the_slab": "Cu, by 0.10 Å", "adatom's_Bader_charge_e": 0.59, "adatom's_Hirshfeld_moment_muB": 4.67, "cell's_moment_muB": 4.83, "change_in_the_work_function_eV": -0.29, "atoms_around_the_adatom_A": "Mn 0.00 0.00 0.00; Cu 0.09 0.00 -2.44; Cu -1.20 -1.88 -1.25; Cu -1.20 1.88 -1.25; Cu 1.36 -1.85 -1.24; Cu 1.36 1.85 -1.24; Cu -2.49 0.00 -2.29; Cu 2.68 0.00 -2.31"}, "saddle of the hop in the easiest direction": {"energy_over_the_lowest_site_eV": 0.115, "place": "a long bridge, in the trough", "nearest_neighbours_A": "2 Cu at 2.40, 2 Cu at 2.61", "height_over_the_clean_slab's_outermost_atom_A": 1.22, "most_displaced_atom_of_the_slab": "Cu, by 0.22 Å", "adatom's_Bader_charge_e": 0.61, "adatom's_Hirshfeld_moment_muB": 4.65, "cell's_moment_muB": 4.81, "change_in_the_work_function_eV": -0.31, "adatom's_rough_share_of_the_motion_along_the_path": 0.88, "atoms_around_the_adatom_A": "Mn 0.00 0.00 0.00; Cu 0.00 2.05 -1.24; Cu 0.00 -2.05 -1.24; Cu 1.28 0.00 -2.27; Cu -1.28 0.00 -2.27; Cu 2.54 1.83 -1.18; Cu 2.54 -1.84 -1.18; Cu -2.54 1.83 -1.18; Cu -2.54 -1.83 -1.18; Cu 0.00 1.85 -3.61; Cu 0.00 -1.85 -3.61"}, "saddle of the hop in another direction": {"energy_over_the_lowest_site_eV": 1.096, "place": "a short bridge, on a row", "nearest_neighbours_A": "1 Cu at 2.41, 1 Cu at 2.42", "height_over_the_clean_slab's_outermost_atom_A": 1.95, "most_displaced_atom_of_the_slab": "Cu, by 0.10 Å", "adatom's_Bader_charge_e": 0.49, "adatom's_Hirshfeld_moment_muB": 5.11, "cell's_moment_muB": 5.42, "change_in_the_work_function_eV": -0.41, "adatom's_rough_share_of_the_motion_along_the_path": 0.97, "atoms_around_the_adatom_A": "Mn 0.00 0.00 0.00; Cu 1.38 0.00 -1.98; Cu -1.39 0.00 -1.97; Cu -0.01 -1.82 -3.00; Cu -0.01 1.83 -3.00; Cu 1.29 -3.66 -1.94; Cu 3.89 0.00 -1.93; Cu 1.29 3.67 -1.94; Cu -1.31 -3.66 -1.94; Cu -1.31 3.67 -1.94; Cu -3.91 0.00 -1.93"}, "saddle of the exchange": {"energy_over_the_lowest_site_eV": 0.263, "nearest_neighbours_A": "1 Cu at 2.44, 1 Cu at 2.45, 1 Cu at 2.48, 1 Cu at 2.71, 2 Cu at 2.73", "height_over_the_clean_slab's_outermost_atom_A": 0.68, "most_displaced_atom_of_the_slab": "Cu, by 1.63 Å, with its neighbours 1 Cu at 2.32, 1 Mn at 2.44, 2 Cu at 2.44, 1 Cu at 2.66 Å", "adatom's_Bader_charge_e": 0.63, "adatom's_Hirshfeld_moment_muB": 4.51, "cell's_moment_muB": 4.79, "change_in_the_work_function_eV": -0.14, "adatom's_rough_share_of_the_motion_along_the_path": 0.25, "atoms_around_the_adatom_A": "Mn 0.00 0.00 0.00; Cu -0.28 -2.42 0.10; Cu 1.34 0.89 -1.85; Cu -1.40 0.89 -1.84; Cu -0.03 2.62 -0.68; Cu -2.43 -1.05 -0.64; Cu 2.46 -0.99 -0.65; Cu -0.05 -0.99 -2.94; Cu 1.26 -2.86 -1.75; Cu -1.39 -2.91 -1.88; Cu 2.57 2.65 -0.67; Cu -2.63 2.66 -0.67; Cu -0.04 2.68 -3.08; Cu 2.54 -1.02 -3.05; Cu -2.64 -1.01 -3.05"}, "end of the exchange": {"nearest_neighbours_A": "1 Cu at 2.59, 1 Cu at 2.60, 1 Cu at 2.61, 2 Cu at 2.62, 1 Cu at 2.65, 2 Cu at 2.67", "height_over_the_clean_slab's_outermost_atom_A": 0.24, "most_displaced_atom_of_the_slab": "Cu, by 2.71 Å, with its neighbours 1 Cu at 2.31, 1 Cu at 2.40, 1 Cu at 2.43, 1 Cu at 2.55, 1 Mn at 2.62 Å", "place": "in the place of the atom that it pushed out", "adatom's_Bader_charge_e": 0.7, "adatom's_Hirshfeld_moment_muB": 4.43, "cell's_moment_muB": 4.71, "change_in_the_work_function_eV": -0.13, "atoms_around_the_adatom_A": "Mn 0.00 0.00 0.00; Cu 0.01 0.00 -2.59; Cu 1.31 1.82 -1.32; Cu -1.30 1.83 -1.33; Cu -1.61 -1.88 0.86; Cu 1.33 -1.84 -1.32; Cu -2.64 0.04 -0.21; Cu 2.66 -0.01 -0.25; Cu -1.30 -1.84 -1.43; Cu -0.05 -3.61 -0.19; Cu 0.00 3.63 -0.24; Cu -2.60 0.00 -2.62; Cu 2.60 -0.01 -2.62"}}, "in_the_other_searches": {"RPBE": {"lowest site": {"place": "a hollow of the trough", "nearest_neighbours_A": "1 Cu at 2.48, 1 Cu at 2.59, 1 Cu at 2.60, 1 Cu at 2.64, 1 Cu at 2.65", "size_of_the_adatom's_moment_muB": 4.48}, "saddle of the easiest hop": {"place": "a long bridge, in the trough", "nearest_neighbours_A": "2 Cu at 2.44, 2 Cu at 2.64", "size_of_the_adatom's_moment_muB": 4.49}}}, "clean_surface": {"work_function_eV": {"r²SCAN+rVV10": 4.5, "PBEsol": 4.54, "RPBE": 4.24}, "top_layer's_d_band_centre_from_the_Fermi_level_eV": {"r²SCAN+rVV10": {"Cu": -2.35}}}, "free_atom": {"moment_muB": {"r²SCAN+rVV10": 5.0, "PBEsol": 5.0, "RPBE": 5.0}}, "notes_on_the_results": {"doubts": ["The search met a structure in which the atom has gone beneath the surface, or displaced or reacted with its atoms, and which is 0.19 eV lower in r²SCAN+rVV10 and 0.27 eV lower in RPBE. So any barriers are those of a metastable adatom. In r²SCAN+rVV10 that structure is the exchange's end."]}, "run_times": ["r²SCAN+rVV10 relaxation of a bulk metal in the DFT code (1 atoms): 8 s on 8 vCPUs (AMD EPYC).", "r²SCAN+rVV10 relaxation of a clean slab (84 atoms): 434 s on 16 vCPUs (AMD EPYC).", "search for sites and paths on the learned potential PET-OMat-S v1.0.0 (85 atoms): 128 s on 8 vCPUs (Intel Xeon).", "r²SCAN+rVV10 single points that steer the search in the DFT code, 6 runs (85 atoms): 14 to 25 s each on one H100.", "search for sites and paths on the learned potential PET-OMat-S v1.0.0, corrected to the DFT points so far, 6 runs (85 atoms): 181 to 298 s each on 8 vCPUs (AMD EPYC, Intel Xeon).", "r²SCAN+rVV10 points that settle a minimum, and its search for lower states, in the DFT code, 2 runs (85 atoms): 35 to 50 s each on one H100.", "r²SCAN+rVV10 points that settle a saddle, and its search for lower states, in the DFT code, 4 runs (85 atoms): 47 to 61 s each on one H100.", "r²SCAN+rVV10 single point of a clean slab, with the search for lower states, in the DFT code (84 atoms): 32 s on one H100.", "r²SCAN+rVV10 states of a free atom in the DFT code (1 atoms): 39 s on 8 vCPUs (AMD EPYC).", "r²SCAN+rVV10 single points for the adatom's vibrations in the DFT code, 3 runs (85 atoms): 45 to 67 s each on one H100.", "PBEsol relaxation of a bulk metal in the DFT code (1 atoms): 7 s on 8 vCPUs (AMD EPYC).", "PBEsol relaxation of a clean slab, 2 runs (84 atoms): 41 to 439 s each on 16 vCPUs (AMD EPYC).", "PBEsol single point of a clean slab, with the search for lower states, in the DFT code (84 atoms): 490 s on 16 vCPUs (AMD EPYC).", "PBEsol states of a free atom in the DFT code (1 atoms): 10 s on 8 vCPUs (AMD EPYC).", "PBEsol points that settle a minimum, and its search for lower states, in the DFT code (85 atoms): 37 s on one H100.", "PBEsol points that settle a saddle, and its search for lower states, in the DFT code, 4 runs (85 atoms): 37 to 58 s each on one H100.", "RPBE relaxation of a bulk metal in the DFT code (1 atoms): 6 s on 8 vCPUs (AMD EPYC).", "RPBE relaxation of a clean slab, 2 runs (84 atoms): 35 to 494 s each on 16 vCPUs (AMD EPYC).", "RPBE single point of a clean slab, with the search for lower states, in the DFT code (84 atoms): 509 s on 16 vCPUs (AMD EPYC).", "RPBE states of a free atom in the DFT code (1 atoms): 13 s on 8 vCPUs (AMD EPYC).", "RPBE points that settle a minimum, and its search for lower states, in the DFT code, 2 runs (85 atoms): 28 to 31 s each on one H100.", "RPBE points that settle a saddle, and its search for lower states, in the DFT code, 4 runs (85 atoms): 34 to 58 s each on one H100.", "RPBE single points that steer the search in the DFT code, 2 runs (85 atoms): 16 to 17 s each on one H100."]}